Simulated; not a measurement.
{"formula": "TiVMn2As4", "space_group": "P2/m", "property": "magnetic moments under pressure", "method": {"name": "r²SCAN, from cells of slightly less and more volume with the shape and atoms relaxed, at 0 K", "program": "dft", "known_error": "In our tests of r²SCAN on three strongly magnetic metals, the net moment's fall with pressure was within 12% of the measured one in two of them, but three times too small in YFe₂, and in 29 crystals whose d ln m/d ln V was 1 or more, another meta-GGA found no magnetic order in half, and typically differed by a factor of two in the rest."}, "notes": ["r²SCAN can give V, Cr or Mn moments that are too large, or that the real metal lacks, and may then make it far too soft. In one test, on ten metals in which a third or more of the atoms were of those elements and had at least 1 μB, three bulk moduli were 24 to 43% below the measured ones, and the rest within 18%.", "The remaining notes are on the crystal's structure and ground state.", "r²SCAN can give a metal moments that are too large, or that the real one lacks, and can choose the wrong order."], "structure": {"cell": {"a": 5.919, "b": 3.605, "c": 6.491, "beta": 90.32}, "sites": [["Ti", "1a", 0, 0, 0], ["V", "1h", 0.5, 0.5, 0.5], ["Mn", "1d", 0.5, 0, 0], ["Mn", "1f", 0, 0.5, 0.5], ["As", "2m", 0.2514, 0, 0.6687], ["As", "2n", 0.2543, 0.5, 0.1724]], "relaxed_in": "r²SCAN", "starting_structure": "a calculated one from the Materials Project"}, "values": {"log_moment_slope_with_log_volume": 1.21, "hydrostatic_bulk_modulus_GPa": 86.5}, "ground_state": {"method": "r²SCAN", "program": "dft", "energy_above_hull_meV_per_atom": 25, "magnetic_order": "ferromagnetic"}, "notes_on_the_results": {"notes": ["With 2% less and more volume (steps of 0.02 in ln V), and the shape and atoms relaxed, in the same magnetic order, the pressure changes by +1.84 and −1.62 GPa, which is a bulk modulus of 86.5 GPa. Each 1% of volume changes a by 0.35%, b by 0.28% and c by 0.37%, and the angles too.", "The integral of the spin density's size, which is 1.38 μB per atom, changes by −2.26% when squeezed and by +2.56% when stretched, so d ln m/d ln V is 1.21. The net moment changes by −0.216 and +0.246 μB per formula unit."]}, "run_times": {"this_property": ["r²SCAN relaxation in a fixed cell, 9 runs (8 atoms, 660 k-points, spin-polarised): from 14 s (1 step) to 70 s (3 steps) on 16 vCPUs, summing to 6.9 min."]}}